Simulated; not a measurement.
{"formula": "Sr3CoON2", "space_group": "P4/mmm", "property": "magnetic ground state among collinear orders", "method": {"name": "r²SCAN", "program": "dft", "known_error": "On insulators without a U in our tests, it told rightly whether a magnet has a net moment or is an antiferromagnet in 124 of 135, missed measured ordered moments by 0.4 μB on average, and gave an order to 9 of 22 that really have none."}, "notes": ["The moments are spins alone, and a site's is that within a sphere whose radius is about 0.4 of its atom's shortest bond."], "caution": "Some of these results are doubtful; see the notes after them.", "structure": {"cell": {"a": 3.778, "c": 8.893}, "sites": [["Sr", "1a", 0, 0, 0], ["Sr", "2h", 0.5, 0.5, 0.2824], ["Co", "1b", 0, 0, 0.5], ["O", "1c", 0.5, 0.5, 0], ["N", "2g", 0, 0, 0.3006]], "relaxed_in": "r²SCAN", "starting_structure": "a calculated one, made by putting other elements into a structure from the Materials Project or the Crystallography Open Database and relaxing it with the learned potential PET-OMat"}, "values": {"magnetic_order": "antiferromagnetic", "kind_of_order_is_decided_in_this_method": true, "net_moment_μB_per_formula_unit": 0.0, "site_moments_μB": {"Co": [2.06, -2.06], "N": [0.22, -0.22]}, "list_of_orders": [{"order": "the ground state's order (spins opposed in half of the Co–Co pairs at 3.78 Å and all at 8.89 Å)", "energy_meV_per_magnetic_atom": -12.8}, {"order": "spins opposed in half of the Co–Co pairs at 3.78 Å and none at 8.89 Å", "energy_meV_per_magnetic_atom": -11.3}, {"order": "spins opposed in none of the Co–Co pairs at 3.78 Å and all at 8.89 Å", "energy_meV_per_magnetic_atom": -1.7}, {"order": "parallel spins", "energy_meV_per_magnetic_atom": 0}, {"order": "spins opposed in all of the Co–Co pairs at 3.78 Å and all at 8.89 Å", "energy_meV_per_magnetic_atom": 12.6}]}, "ground_state": {"method": "r²SCAN", "program": "dft", "energy_above_hull_meV_per_atom": 8}, "notes_on_the_results": {"notes": ["By their coarse meshes of k-points, the list's energies can be several meV off.", "Spins are opposed in half of the Co–Co pairs at 3.78 Å and in all at 5.34 Å. The spins form alternating (101) layers, 3.5 Å apart.", "This is the lowest state found from seven collinear starts. The list's distances and energies, per Co, are from rougher runs with fewer k-points, on the structure relaxed from parallel spins. With the two compared states relaxed and with the full k-points, this state lies 13.1 meV per Co below parallel spins. The list leaves out further states, from +14.5 up. In the list, the states at −1.7 and 0 are metals.", "Without a U, the gap in r²SCAN of a compound with moments on an open d shell can be several times too narrow."]}}